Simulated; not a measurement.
{"formula": "C5H6ClN3", "space_group": "P2_1/c", "property": "band gap", "method": {"name": "HSE06, without phonons or spin–orbit coupling, but for the values that name the coupling", "program": "dft", "known_error": "In our tests on crystals of molecules or rare-gas atoms, HSE06's gap was 2 to 4.6 eV narrower than our G₀W₀'s and 3.8 narrower than one measured band gap, though 0.3 above one edge of absorption."}, "notes": ["HSE06's band edges were sought on its k-mesh, at points where the ground state's bands lie at or near their edges, and where its own levels pointed to a narrower gap. So a place that symmetry doesn't fix is usually taken from those bands, and is only rough.", "Coordinates of k are in the reciprocal axes of the conventional cell."], "values": {"band_gap_eV": 4.27, "gap_type": "indirect", "valence_top_at": "near k = (0.1, 0, 0.26)", "conduction_bottom_at": "zone-boundary point k = (0.5, 0, 0)", "least_direct_gap_eV": 4.46, "least_direct_gap_at": "Γ", "band_gap_with_spin_orbit_eV": 4.27}, "structure": {"cell": {"a": 3.686, "b": 11.092, "c": 14.963, "beta": 95.8}, "sites": [["C", "4e", 0.1271, 0.0002, 0.2663], ["C", "4e", 0.1464, 0.09, 0.204], ["C", "4e", 0.2305, 0.2424, 0.5605], ["C", "4e", 0.2782, 0.0542, 0.1224], ["C", "4e", 0.3314, 0.6389, 0.6756], ["H", "4e", 0.0604, 0.7286, 0.935], ["H", "4e", 0.0675, 0.1822, 0.2162], ["H", "4e", 0.3038, 0.1991, 0.4995], ["H", "4e", 0.3808, 0.1986, 0.6183], ["H", "4e", 0.4221, 0.0998, -0.001], ["H", "4e", 0.4049, 0.7323, 0.6644], ["N", "4e", 0.2108, 0.615, 0.755], ["N", "4e", 0.3204, 0.1312, 0.0561], ["N", "4e", 0.3728, 0.5626, 0.6097], ["Cl", "4e", -0.0116, 0.0377, 0.3709]], "relaxed_in": "r²SCAN+rVV10", "starting_structure": "a measured one from the Crystallography Open Database"}, "ground_state": {"method": "r²SCAN+rVV10", "program": "dft", "energy_above_hull_meV_per_atom": 259, "band_gap_eV": 3.41, "magnetic_order": "none"}, "notes_on_the_results": {"notes": ["Spin–orbit coupling doesn't change the gap in r²SCAN on this structure, and so is taken not to change HSE06's.", "The remaining notes are on the crystal's structure and ground state.", "Its volume ends 7% smaller than in the measured structure from which it began. The calculation leaves out thermal and zero-point expansion.", "Another structure of this formula, in space group P2_1/c too, made of separate C₅H₆N₃Cl molecules whose atoms are bonded differently, lies 42 meV per atom below the crystal."]}, "run_times": {"this_property": ["HSE06 single point with band energies (60 atoms, 10 k-points, bands at 7 k-points): 26 s on 16 vCPUs (AMD EPYC).", "r²SCAN single point, 2 runs (60 atoms): 8 s (20 k-points) and 18 s (64 k-points) on 16 vCPUs (AMD EPYC).", "r²SCAN single point with band energies, 2 runs (60 atoms, 20 k-points): 14 s (bands at 34 k-points) and 19 s (bands at 64 k-points) on 16 vCPUs (AMD EPYC).", "r²SCAN+SOC single point with band energies (60 atoms, 20 k-points, with a search for the band edges over many further k-points): 26 s on 16 vCPUs (AMD EPYC).", "Together these used 30 vCPU-minutes.", "Of these, the runs added for a study of the band edges with spin–orbit coupling (methods run: r²SCAN, r²SCAN+SOC) used 23 vCPU-minutes.", "A calculation may also rest on runs that weren't added for it."]}}